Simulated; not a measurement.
{"formula": "In5Ga4Sn", "space_group": "Cm", "property": "plasma frequency and Fermi velocity", "method": {"name": "r²SCAN", "program": "The DFT code and BoltzTraP2 26.3.1", "known_error": "In our tests on 28 metals, its plasma frequencies missed the measured ones by 13% in the median and were mostly too high, most of all in the magnets Fe and FeSn, at 1.7 and 2.6 times the measured."}, "notes": ["BoltzTraP2 interpolated the bands from 4888 irreducible k-points. The sums over the Fermi surface are at 300 K, without spin–orbit coupling. The plasma frequency is Drude's, unscreened. All electrons are taken to have one mean free path λ, which isn't calculated. Correlations that make electrons heavier are left out.", "The remaining notes are on the crystal's structure and ground state.", "r²SCAN puts grey tin, the reference for Sn, about 0.1 eV per atom too far below white tin, the metal (against the real difference in Mehl et al., arXiv:2010.07168). So a metal's formation energy can be about 0.1 eV too high for each Sn atom, as our fit to measured intermetallics also finds, with a wide scatter. That changes its energy above the hull only where elemental Sn is a competing phase."], "caution": "The crystal's structure or ground state is in some doubt; see the notes after the results.", "values": {"plasma_frequency_eV": 7.46, "rms_fermi_velocity_1e5_m_per_s": 11.5, "resistivity_times_mean_free_path_1e-16_ohm_m2": 10.8, "lowest_plasma_frequency_eV": 6.82, "highest_plasma_frequency_eV": 8.18, "resistivity_times_mean_free_path_along_best_axis_1e-16_ohm_m2": 9.2, "resistivity_times_mean_free_path_along_worst_axis_1e-16_ohm_m2": 12.7}, "structure": {"cell": {"a": 13.861, "b": 3.601, "c": 11.57, "beta": 55.84}, "sites": [["In", "2a", 0, 0, 0], ["In", "2a", 0.1145, 0, 0.6822], ["In", "2a", 0.186, 0, 0.3823], ["In", "2a", 0.3986, 0, 0.7628], ["In", "2a", 0.5801, 0, 0.1744], ["Ga", "2a", 0.4898, 0, 0.4685], ["Ga", "2a", 0.6995, 0, 0.8546], ["Ga", "2a", 0.8164, 0, 0.5747], ["Ga", "2a", 0.8784, 0, 0.3095], ["Sn", "2a", 0.2931, 0, 0.0725]], "relaxed_in": "r²SCAN", "starting_structure": "a calculated one from the Alexandria database"}, "ground_state": {"method": "r²SCAN", "program": "dft", "energy_above_hull_meV_per_atom": 91, "magnetic_order": "none"}, "notes_on_the_results": {"notes": ["The plasma frequency is 8.18 eV along b, 7.33 along c and 6.82 normal to the bc plane, with a root mean square of 7.46. On their own k-mesh, these sums have 0.38 states per eV and atom at the Fermi level.", "The resistivity times λ is 9.20 × 10⁻¹⁶ Ω m² along b, 11.1 at 4° from c and 12.7 at 4° from the normal to the bc plane, with a harmonic mean of 10.8.", "The remaining notes are on the crystal's structure and ground state.", "The crystal's relaxation moved far from the starting structure."]}, "run_times": {"this_property": ["r²SCAN single point with band energies, 11 runs (10 atoms, 225 k-points): from 16 s (bands at 96 k-points) to 1.8 min (bands at 1,629 k-points) on 16 vCPUs (AMD EPYC), summing to 8.8 min.", "BoltzTraP2, band interpolation and Boltzmann transport, 4 runs (10 atoms, 9 bands): from 21 s (96 irreducible k-points) to 30 s (1,796 irreducible k-points) on 4 vCPUs (AMD EPYC), summing to 94 s.", "BoltzTraP2, band interpolation and Boltzmann transport (10 atoms, 9 bands, 4,888 irreducible k-points): 66 s on 32 vCPUs (AMD EPYC).", "Together these used 3.0 vCPU-hours."]}}